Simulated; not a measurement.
{"formula": "C15H9BrCl2O", "space_group": "P-1", "property": "refractive index and optical absorption", "method": {"name": "r²SCAN+rVV10 by independent particles, moved to HSE06's gap, without excitons, local fields, phonons or spin–orbit coupling", "program": "dft", "known_error": "In our tests on three crystals of molecules or rare-gas atoms the refractive index was 6 to 9% too high, partly because their relaxed cells are denser than the measured ones."}, "notes": ["Local fields, which are strong in a molecule or a molecular ion, would lower the index most along its bonds, and can halve the birefringence, though they hardly changed a carbonate's.", "The onsets rest on HSE06's gap, which is too narrow in such crystals, and leave out excitons, which lower a real edge and so take back much of that error, or reverse it. In our two tests, that gap lay 0.3 and 0.4 eV above the measured edge of absorption.", "Coordinates of k are in the reciprocal axes of the conventional cell.", "The remaining notes are on the crystal's structure and ground state.", "In a crystal of molecules, the gap in r²SCAN+rVV10 was typically 35 to 45% narrower than by G₀W₀ in our tests."], "values": {"refractive_index_at_long_wavelengths": 1.94, "electronic_permittivity": 3.83, "refractive_index_at_589_nm": 2.06, "refractive_index_at_589_nm_by_polarisation": {"at 19° from b": 1.64, "at 20° from a": 1.97, "at 33° from c": 2.57}, "birefringence_at_long_wavelengths": 0.686, "birefringence_at_589_nm": 0.93, "abbe_number": 7.6, "onset_of_direct_absorption_at_1_per_μm_eV": 3.05, "onset_above_band_gap_eV": 0.16, "onset_of_direct_absorption_at_10_per_μm_eV": 3.12, "direct_absorption_at_589_nm_per_μm": 0, "efficiency_of_an_ideal_solar_cell_0.5_μm_thick_by_direct_absorption_percent": 4.3}, "structure": {"cell": {"a": 5.835, "b": 7.466, "c": 14.687, "alpha": 82.67, "beta": 88.97, "gamma": 88.17}, "sites": [["C", "2i", 0.0131, 0.2953, 0.46], ["C", "2i", 0.0427, 0.4863, 0.2112], ["C", "2i", 0.0597, 0.6098, 0.6307], ["C", "2i", 0.0992, 0.3977, 0.2968], ["C", "2i", 0.1134, 0.8387, 0.3883], ["C", "2i", 0.1668, 0.7769, 0.4758], ["C", "2i", 0.1719, 0.4258, 0.802], ["C", "2i", 0.1921, 0.9415, 0.2259], ["C", "2i", 0.276, 0.5257, 0.6448], ["C", "2i", 0.265, 0.9221, 0.3174], ["C", "2i", 0.33, 0.4317, 0.7297], ["C", "2i", 0.3292, 0.0186, 0.1546], ["C", "2i", 0.3824, 0.9327, 0.735], ["C", "2i", 0.4586, 0.919, 0.825], ["C", "2i", 0.4807, 0.9866, 0.3357], ["H", "2i", 0.0626, 0.1778, 0.6318], ["H", "2i", 0.0254, 0.8938, 0.2106], ["H", "2i", 0.2663, 0.3317, 0.3077], ["H", "2i", 0.2183, 0.8794, 0.7207], ["H", "2i", 0.2714, 0.0304, 0.0844], ["H", "2i", 0.341, 0.7788, 0.5002], ["H", "2i", 0.4017, 0.529, 0.5894], ["H", "2i", 0.4943, 0.3619, 0.741], ["H", "2i", 0.4586, 0.0254, 0.5944], ["O", "2i", 0.2186, 0.2776, 0.4781], ["Br", "2i", 0.2723, 0.8095, 0.9219], ["Cl", "2i", 0.2393, 0.3084, 0.9068], ["Cl", "2i", 0.2368, 0.4893, 0.1217]], "relaxed_in": "r²SCAN+rVV10", "starting_structure": "a measured one from the Crystallography Open Database"}, "ground_state": {"method": "r²SCAN+rVV10", "program": "dft", "energy_above_hull_meV_per_atom": 230, "magnetic_order": "none"}, "notes_on_the_results": {"notes": ["Every transition is moved up by 0.67 eV, which makes the least direct gap 2.90 eV, as in HSE06. That is also its band gap, to within 0.02 eV.", "The transition across r²SCAN+rVV10's least direct gap, at the zone-boundary point k = (0.5, 0.5, 0), is forbidden or nearly so: its Kane energy 2|p|²/m is under 0.01 eV. The first transition at that point whose mean Kane energy is 1 eV or more lies 0.59 eV higher.", "Some polarisation reaches 1 per μm at 2.98 eV, and at 4.42 eV all of them do, a spread of 1.44 eV. The first polarisation lies at 40° from c and the last at 21° from b, 74° apart.", "Up to 10 eV, the mean ε₂, smoothed by 0.1 eV, has peaks of 6.2 at 3.5 eV, 3.7 at 5.6 eV and 1.4 at 7.4 eV.", "The mean indices, the absorption, its onsets and the efficiency are from n and k averaged over the three principal polarisations, whose permittivities are the eigenvalues of the complex tensor. The electronic permittivity is the mean of those eigenvalues in the static limit, and so needn't be the mean index squared.", "Sunlight (AM1.5G) offers 2.5 mA/cm² above the band gap of 2.89 eV, of which a film 500 nm thick on a mirror, with no reflection at its front, absorbs 1.8. With only the radiative loss of a perfect absorber with that gap, a film's efficiency would be 4.3%.", "The remaining notes are on the crystal's structure and ground state.", "Its volume ends 6% smaller than in the measured structure from which it began. The calculation leaves out thermal and zero-point expansion."]}, "run_times": {"this_property": ["HSE06 single point with band energies (56 atoms, 18 k-points, bands at 6 k-points): 74 s on 32 vCPUs (Intel Xeon).", "r²SCAN+rVV10 single point with independent-particle optics (56 atoms, 32 k-points, 16-point k-mesh for the optics, 242 bands, k·p interpolation between the k-points): 60 s on 16 vCPUs (Intel Xeon).", "r²SCAN+rVV10 single point with independent-particle optics (56 atoms, 32 k-points, 1 k-point for the optics, 75 empty bands): 34 s on 16 vCPUs (Intel Xeon).", "Together these used 65 vCPU-minutes."]}}